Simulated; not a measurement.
{"formula": "Cr3RhN", "space_group": "Pm-3m", "property": "orbital make-up of the electronic states", "method": {"name": "r²SCAN, with Löwdin's projections of the states", "program": "our DFT code", "known_error": "In our tests on 61 crystals, our DFT code and VASP agreed within 0.05 eV on a centre and 1 point on a share nine times in ten, but another choice of orbitals often changes a share by 10 to 60% of itself, and typically moves a centre by 0.1 eV, or by 0.3 for an early metal's d and 0.7 for a metal's p."}, "notes": ["Our DFT code projects the states on free atoms' orbitals, made orthogonal by Löwdin's method, and our own script averages over energy, so counts and shares are approximate.", "A shell's centre is the mean energy of the middle 80% of its filled states, over all its element's atoms, and its marks are the means around their 10% and 90% points. Its count includes its share of the bonds, so a formally empty shell has one too.", "What a shell has below the lowest energy that is counted, as in the 2s bands of N, O and F, is left out, so its count can be short.", "Energies are from the Fermi level, and states are counted down to −12 eV. A shell may have gaps between its marks, so its centre is a mean and needn't be a level. Weight in a distant band can pull a mark far out, and the centre too.", "Densities of states are of both spins, and are converged to about 5%, except beside narrow peaks and in dips. Those at the Fermi level are averaged over about 0.1 eV, so beside a steep edge they take in its tail.", "The rest of the states lies in shells that aren't named, such as most elements' outer s, or in no orbital, as between the atoms. Most metals' empty p shells aren't projected on, so their neighbours' counts and shares take in part of that weight.", "The remaining notes are on the crystal's structure and ground state.", "A non-collinear magnetic order, of which none was calculated, may be lower.", "r²SCAN can give a metal moments that are too large, or that the real one lacks, and can choose the wrong order.", "r²SCAN puts the magnetic metals Cr, Fe and Co too low in energy beside many of their compounds, so this crystal's energy above the hull may be too high."], "caution": "The crystal's structure or ground state is in some doubt; see the notes after the results.", "structure": {"cell": {"a": 3.927}, "sites": [["Cr", "3c", 0, 0.5, 0.5], ["Rh", "1a", 0, 0, 0], ["N", "1b", 0.5, 0.5, 0.5]], "relaxed_in": "r²SCAN", "starting_structure": "a calculated one from the Materials Project"}, "values": {"filled_shells": {"Cr 3d": {"electrons_per_atom": 4.8, "centre_eV": -2.35, "lower_mark_eV": -5.4, "upper_mark_eV": -0.6}, "Rh 4d": {"electrons_per_atom": 8.4, "centre_eV": -2.41, "lower_mark_eV": -3.8, "upper_mark_eV": -0.8}, "N 2p": {"electrons_per_atom": 4.2, "centre_eV": -6.04, "lower_mark_eV": -7.4, "upper_mark_eV": -2.8}}, "states_at_the_fermi_level_per_eV_per_atom": 0.74, "mean_states_per_eV_per_atom_in_ranges_from_the_fermi_level": {"−1.5 to 0 eV": 1.05, "−0.3 to 0 eV": 0.75, "0 to 0.3 eV": 0.73, "0 to 1.5 eV": 0.73}, "shares_at_the_fermi_level_percent": {"Cr 3d": 66, "Rh 4d": 19, "N 2p": 2, "the rest": 13}, "states_at_the_fermi_level_per_eV_per_atom_of_its_element": {"Cr 3d": 0.81, "Rh 4d": 0.69, "N 2p": 0.064}}, "ground_state": {"method": "r²SCAN", "program": "our DFT code", "energy_above_hull_meV_per_atom": 69, "magnetic_order": "antiferromagnetic"}, "notes_on_the_results": {"notes": ["Within 1.5 eV of the Fermi level the density of states, per eV and atom and averaged over about 0.1 eV, is highest (1.68) at −1.30 eV. Within 1.5 eV of the Fermi level it is lowest (0.31) at +0.60 eV.", "The remaining notes are on the crystal's structure and ground state.", "In its magnetic order, a distortion strains the crystal by up to 2.6%, which is averaged out in the structure that is given."]}, "run_times": {"this_property": ["Our DFT code, r²SCAN single point with density of states (10 atoms, 8×8×8 k-mesh, 15×15×15 k-mesh for the density of states, spin-polarised): 27 s on 16 vCPUs (AMD EPYC)."]}}